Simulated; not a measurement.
{"formula": "Ba4Ag3Ge20", "space_group": "Pm-3n", "property": "the elastic constants, and the bulk, shear and Young's moduli, in a hybrid", "method": {"name": "small strains in a hybrid, starting from the crystal as relaxed in HSEsol", "program": "dft", "run_in": "HSEsol", "as_run": ["The DFT code strained the relaxed crystal in HSEsol. Its stresses are corrected for a coarse k-mesh by runs of r²SCAN. r²SCAN has next to no gap there, so that correction is rough. In our tests of HSE06 on six metals, a third fewer k-points along each axis of the coarse mesh moved the bulk modulus by up to 1% and the shear modulus by up to 17%."], "by_quantity": ["elastic constant C₁₁, elastic constant C₁₂, elastic constant C₁₃, elastic constant C₃₃, elastic constant C₄₄, elastic constant C₆₆, isotropic Poisson's ratio, isotropic shear modulus, isotropic Young's modulus: HSEsol; perhaps far from converged in the k-mesh"], "in_general": "The crystal is strained slightly along each independent direction, in the hybrid that relaxed it and its own magnetic order. Each cell's atoms are relaxed on a coarse k-mesh, and r²SCAN's change of stress on a fine one corrects for that, except in a magnetic or correlated insulator, or where a strain nearly closes r²SCAN's gap. The moduli are Hill's means at 0 K. The DFT code relaxes the crystal and each strained cell's atoms, and gives the stresses. Our own scripts combine them and fit the constants.", "caveats": ["A hybrid's shear constants of a metal may be far from converged on this k-mesh, and any instability may be the mesh's. In one test in PBE0, C₁₁ − C₁₂ ran from −29 to +86 GPa over five meshes.", "Those differ slightly, which adds to the error of any difference between the runs, and can by itself fail a check."]}, "caution": "Some of these results are doubtful; see the notes after them.", "structure": {"cell": {"a": 10.769}, "sites": [["Ba", "2a", 0, 0, 0], ["Ba", "6c", 0.25, 0, 0.5], ["Ag", "6d", 0.25, 0.5, 0], ["Ge", "16i", 0.1831, 0.1831, 0.1831], ["Ge", "24k", 0, 0.1156, 0.3068]], "relaxed_in": "HSEsol", "starting_structure": "a calculated one from the Materials Project"}, "values": {"bulk_modulus_in_GPa": 66, "shear_modulus_in_GPa": 27, "Young's_modulus_in_GPa": 72}, "notes_on_the_results": {"notes": ["The DFT code strained the relaxed crystal in HSEsol. Its stresses are corrected for a coarse k-mesh by runs of r²SCAN. r²SCAN has next to no gap there, so that correction is rough. In our tests of HSE06 on six metals, a third fewer k-points along each axis of the coarse mesh moved the bulk modulus by up to 1% and the shear modulus by up to 17%.", "Elastic constants in GPa (atoms relaxed under strains of about 2%): C₁₁ = 94.0, C₁₂ = 51.9, C₄₄ = 32.6.", "A polycrystal, by Hill's mean: bulk modulus 65.9 GPa, shear modulus 27.4 GPa, Young's modulus 72.1 GPa, Poisson's ratio 0.32.", "A strain moves atoms by up to 0.11 Å, so a constant may depend on the strain's size.", "Held at HSEsol's lattice and not its own, and with its atoms relaxed, r²SCAN gives a bulk modulus of 69.9 GPa and a shear modulus of 28.7 GPa."]}, "run_times": {"this_calculation": ["r²SCAN relaxation in a fixed cell for the elastic constants, 3 runs (54 atoms, 6×6×6 k-mesh): from 6.4 min (3 steps) to 56 min (8 steps) on 16 vCPUs (Intel Xeon), summing to 1.8 h.", "HSEsol relaxation in a fixed cell for the elastic constants, 2 runs (54 atoms, 4 k-points, 6 steps): 27 to 34 min each on 32 vCPUs (Intel Xeon).", "r²SCAN single point for the elastic constants, 2 runs (54 atoms, 4 k-points): 25 s each on 4 vCPUs (AMD EPYC).", "r²SCAN single point for the elastic constants, 2 runs (54 atoms, 6×6×6 k-mesh): 6.0 to 8.4 min each on 16 vCPUs (Intel Xeon).", "Together these used 65 vCPU-hours."]}}